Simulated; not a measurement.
{"material": "Sr₀.₅Ca₀.₅Zr₀.₇₅Ge₀.₂₅O₃/BaTiO₃ on Sr₀.₅Ca₀.₅Zr₀.₇₅Ge₀.₂₅O₃(001)", "family": "junctions of perovskite oxides", "design": {"substrate": "Sr0.5Ca0.5Zr0.75Ge0.25O3", "face": "001", "first": "Sr0.5Ca0.5Zr0.75Ge0.25O3", "second": "BaTiO3"}, "junction": "Sr₀.₅Ca₀.₅Zr₀.₇₅Ge₀.₂₅O₃/BaTiO₃ on Sr₀.₅Ca₀.₅Zr₀.₇₅Ge₀.₂₅O₃(001)", "structure": "perovskite", "substrate": "Sr₀.₅Ca₀.₅Zr₀.₇₅Ge₀.₂₅O₃", "face": "(001)", "method": {"program": "dft", "version": "0.2.0 for most permittivities and relaxations of superlattices", "settings": "PAW at 520 eV. Each layer is relaxed in r²SCAN as a strained bulk crystal. Its band edges are those of a dielectric-dependent hybrid, which is PBE0 with its share of exact exchange set once to the inverse of the layer's electronic permittivity in r²SCAN. r²SCAN adds the shifts from a finer k-mesh and from spin–orbit coupling. The potentials at the atoms of an r²SCAN superlattice line up the two layers, whose middles are held while the interfaces relax, and the barriers are the mean of its two interfaces'."}, "check_against_measurements": {"summary": "The barrier for holes was compared with five measured junctions (Schafranek et al., 2011; Treske et al., 2015; Baniecki et al., 2017; Kim et al., 2019; Hoffmann et al., 2026), which are too few for a verdict. Two of the five are photoemission values that their authors think 0.3 and 0.4 eV too small, and two more junctions were left out since laboratories disagree. Its mean error was 0.58 eV in a value, more than the measured values' mean size of 0.34 eV, and 0.43 eV in a change between two junctions, which beats predicting no change (0.73 eV) only through one of the five. Two barriers calculated as 1.1 eV were measured as 0.16 and 0.30 eV, and one calculated as −0.54 eV as 0.15 eV. HSE06, which hadn't been chosen beforehand, did better on the same five, with 0.37 eV in a value and 0.16 eV in a change. The barrier for electrons did worse than predicting no change, with a mean error of 1.2 eV on six junctions, whose values were derived from valence offsets and gaps, or from tunnelling fits that their authors call underestimates (Kim et al., 2017 and 2019; Cho et al., 2021). Alloys and the gaps are unchecked.", "properties": {"barrier for holes": {"bar": "missed, with too few cases, an error in a change of 0.43 eV, against a bar of 0.35 and 0.73 for predicting no change, and an error in a value of 0.58 eV, against a bar of 0.17", "least_change_taken_as_resolved": "0.75 eV"}}, "failed": {"barrier for electrons": "an error in a change of 0.83 eV, against a bar of 0.13 and 0.27 for predicting no change"}}, "warnings": "An alloy is one small ordered cell, the interfaces are undoped, and the atoms don't vibrate. Whether a layer could be grown, or would relax its strain, separate or take another structure, is untested. Each bulk layer keeps a centre of inversion, so a ferroelectric is calculated unpolarised. The superlattice's free planes can polarise. In five junctions with a titanate, barring their moves in the plane changed the r²SCAN line-up by up to 0.05 eV. Relaxed in the DFT code's r²SCAN, eleven alloys' lattice constants lay from 0.1% below to 0.8% above the interpolated ones, so an alloy's strains can be out by that much. Two B cations in equal amounts are in rock-salt order, whose gap may be far from a random alloy's. The layers share an AO plane at one interface and a BO₂ plane at the other, and the barriers are the mean of the two. Those planes leave no charge even where the cations' valences differ, so any electron gas is left out.", "definitions": "The barrier for electrons is the second layer's conduction edge less the first's, and that for holes is the first's valence edge less the second's. Of the four methods, the last is the result, and the only one that the check against measurements speaks of. The substrate only sets the lattice in the plane. Strain is positive under tension, against a lattice that in an alloy is interpolated linearly between calculated ones.", "barriers_from_the_first_layer_into_the_second_eV": {"r²SCAN": {"electrons": -2.075, "holes": -0.203}, "HSE06": {"electrons": -2.046, "holes": -0.236}, "dielectric-dependent hybrid": {"electrons": -2.283, "holes": -0.65}, "that hybrid with spin–orbit coupling": {"electrons": -2.29, "holes": -0.654}}, "calculated_alignment": "straddling (type I)", "layers": [{"material": "Sr₀.₅Ca₀.₅Zr₀.₇₅Ge₀.₂₅O₃", "is_an_ordered_model_of_an_alloy": true, "strains_along_the_cell_vectors_in_the_plane_percent": [0.0, 0.0], "principal_strains_in_the_plane_percent": [0.0, 0.0], "strain_along_the_growth_percent": 0.78, "mean_bonds_A": {"Zr–O": 2.089, "Ge–O": 1.934}, "mean_B_O_B_angles_degrees": {"in the plane": 154.9, "across the plane": 155.9}, "electronic_permittivity_r2scan": 4.21, "share_of_exact_exchange": 0.237, "orbitals_of_the_edges_r2scan": {"valence": {"O 2p": 0.989, "Zr 4d": 0.006}, "conduction": {"O 2p": 0.081, "Zr 4d": 0.914}}, "gap_eV": {"r²SCAN": 4.45, "HSE06": 5.505, "dielectric-dependent hybrid": 6.146, "that hybrid with spin–orbit coupling": 6.143}, "structure_before_relaxing_A": {"symbols": ["O", "O", "O", "O", "O", "O", "O", "O", "O", "O", "O", "O", "Zr", "Zr", "Zr", "Ge", "Sr", "Ca", "Sr", "Ca"], "cell": [[5.637, 0.0, 0.0], [0.0, 5.637, 0.0], [0.0, 0.0, 7.973]], "positions": [[1.268325, 1.550175, -0.199298], [4.086825, 1.268325, 0.199298], [1.550175, 4.368675, -0.199298], [4.368675, 4.086825, 0.199298], [0.281888, 0.0, 1.99325], [2.536612, 2.8185, 1.99325], [1.268325, 1.550175, 4.185798], [4.086825, 1.268325, 3.787202], [1.550175, 4.368675, 4.185798], [4.368675, 4.086825, 3.787202], [-0.281888, 0.0, 5.97975], [3.100388, 2.8185, 5.97975], [0.0, 0.0, 0.0], [2.8185, 2.8185, 0.0], [0.0, 0.0, 3.9865], [2.8185, 2.8185, 3.9865], [2.8185, 0.0, 1.99325], [0.0, 2.8185, 1.99325], [2.8185, 0.0, 5.97975], [0.0, 2.8185, 5.97975]]}, "structure_after_relaxing_A": {"symbols": ["O", "O", "O", "O", "O", "O", "O", "O", "O", "O", "O", "O", "Zr", "Zr", "Zr", "Ge", "Sr", "Ca", "Sr", "Ca"], "cell": [[5.637, 0.0, 0.0], [0.0, 5.637, 0.0], [-0.035809, 0.045852, 8.035325]], "positions": [[1.042576, 1.790904, 7.591078], [3.877494, 1.065002, 0.121126], [1.723696, 4.61785, 7.914199], [4.558614, 3.891948, 0.444248], [0.321587, 0.321493, 2.020887], [2.414791, 2.746832, 2.118807], [1.304806, 1.64499, 4.369018], [4.027696, 1.377237, 3.880295], [1.573494, 4.305616, 4.15503], [4.296384, 4.037862, 3.666307], [5.279603, -0.275641, 6.014438], [3.186399, 2.93602, 5.916518], [0.0, -0.0, -0.0], [2.8185, 2.8185, -0.0], [-0.017905, 0.022926, 4.017663], [2.800595, 2.841426, 4.017663], [2.835404, -0.115318, 2.06507], [0.015543, 2.706422, 2.149221], [2.765786, 0.16117, 5.970255], [-0.051353, 2.97643, 5.886104]]}}, {"material": "BaTiO₃", "is_an_ordered_model_of_an_alloy": false, "strains_along_the_cell_vectors_in_the_plane_percent": [-0.21, -0.21], "principal_strains_in_the_plane_percent": [-0.21, -0.21], "strain_along_the_growth_percent": 0.13, "mean_bonds_A": {"Ti–O": 1.995}, "mean_B_O_B_angles_degrees": {"in the plane": 180.0, "across the plane": 180.0}, "electronic_permittivity_r2scan": 6.04, "share_of_exact_exchange": 0.166, "orbitals_of_the_edges_r2scan": {"valence": {"O 2p": 1.0}, "conduction": {"Ti 3d": 1.0}}, "gap_eV": {"r²SCAN": 2.173, "HSE06": 3.224, "dielectric-dependent hybrid": 3.213, "that hybrid with spin–orbit coupling": 3.198}, "structure_before_relaxing_A": {"symbols": ["O", "O", "O", "O", "O", "O", "O", "O", "O", "O", "O", "O", "Ti", "Ti", "Ti", "Ti", "Ba", "Ba", "Ba", "Ba"], "cell": [[5.637, 0.0, 0.0], [0.0, 5.637, 0.0], [0.0, 0.0, 7.998199]], "positions": [[1.268325, 1.550175, -0.199977], [4.086825, 1.268325, 0.199977], [1.550175, 4.368675, -0.199977], [4.368675, 4.086825, 0.199977], [0.281819, 0.0, 1.99955], [2.536681, 2.8185, 1.99955], [1.268325, 1.550175, 4.199077], [4.086825, 1.268325, 3.799122], [1.550175, 4.368675, 4.199077], [4.368675, 4.086825, 3.799122], [-0.281819, 0.0, 5.998649], [3.100319, 2.8185, 5.998649], [0.0, 0.0, 0.0], [2.8185, 2.8185, 0.0], [0.0, 0.0, 3.999099], [2.8185, 2.8185, 3.999099], [2.8185, 0.0, 1.99955], [0.0, 2.8185, 1.99955], [2.8185, 0.0, 5.998649], [0.0, 2.8185, 5.998649]]}, "structure_after_relaxing_A": {"symbols": ["O", "O", "O", "O", "O", "O", "O", "O", "O", "O", "O", "O", "Ti", "Ti", "Ti", "Ti", "Ba", "Ba", "Ba", "Ba"], "cell": [[5.637, 0.0, 0.0], [0.0, 5.637, 0.0], [0.0, 0.0, 7.998726]], "positions": [[1.409537, 1.409269, 7.998303], [4.228037, 1.409231, 0.000424], [1.408963, 4.227769, 7.998303], [4.227463, 4.227731, 0.000424], [0.000462, -7.4e-05, 1.999682], [2.818038, 2.818426, 1.999682], [1.409537, 1.409269, 3.999787], [4.228037, 1.409231, 3.99894], [1.408963, 4.227769, 3.999787], [4.227463, 4.227731, 3.99894], [5.636538, 7.4e-05, 5.999045], [2.818962, 2.818574, 5.999045], [0.0, -0.0, -0.0], [2.8185, 2.8185, -0.0], [0.0, -0.0, 3.999363], [2.8185, 2.8185, 3.999363], [2.818466, -2.3e-05, 1.999682], [3.4e-05, 2.818477, 1.999682], [2.818534, 2.3e-05, 5.999045], [-3.4e-05, 2.818523, 5.999045]]}}], "superlattice": {"thicknesses_A": {"BaTiO₃": 22.0, "Sr₀.₅Ca₀.₅Zr₀.₇₅Ge₀.₂₅O₃": 26.1}, "atoms_held": [1, 3, 6, 8, 11, 14, 17, 20, 23, 26, 29, 31, 34, 36, 39, 42, 45, 48, 51, 53, 56, 59, 63, 66, 70, 73, 76, 79, 82, 85, 89, 92, 95, 98, 102, 105, 108, 111, 115, 118], "structure_before_relaxing_A": {"symbols": ["O", "O", "O", "O", "O", "O", "O", "O", "O", "O", "O", "O", "O", "O", "O", "O", "O", "O", "O", "O", "O", "O", "O", "O", "O", "O", "O", "O", "O", "O", "O", "O", "O", "Ti", "Ti", "Ti", "Ti", "Ti", "Ti", "Ti", "Ti", "Ti", "Ti", "Ti", "Ba", "Ba", "Ba", "Ba", "Ba", "Ba", "Ba", "Ba", "Ba", "Ba", "Ba", "O", "O", "O", "O", "O", "O", "O", "O", "O", "O", "O", "O", "O", "O", "O", "O", "O", "O", "O", "O", "O", "O", "O", "O", "O", "O", "O", "O", "O", "O", "O", "O", "O", "O", "O", "O", "O", "O", "O", "Zr", "Zr", "Zr", "Zr", "Zr", "Zr", "Zr", "Zr", "Zr", "Zr", "Ge", "Ge", "Ge", "Sr", "Sr", "Sr", "Ca", "Ca", "Ca", "Sr", "Sr", "Sr", "Sr", "Ca", "Ca", "Ca"], "cell": [[5.637, 0.0, 0.0], [0.0, 5.637, 0.0], [-0.116379, 0.149019, 48.111303]], "positions": [[1.293158, 1.558288, 48.110879], [1.409537, 1.409269, 7.998303], [1.409537, 1.409269, 15.997029], [4.228037, 1.409231, 7.99915], [4.228037, 1.409231, 15.997876], [1.292584, 4.376788, 48.110879], [1.408963, 4.227769, 7.998303], [1.408963, 4.227769, 15.997029], [4.227463, 4.227731, 7.99915], [4.227463, 4.227731, 15.997876], [0.000462, 5.636926, 1.999682], [0.000462, 5.636926, 9.998408], [0.000462, 5.636926, 17.997134], [2.818038, 2.818426, 1.999682], [2.818038, 2.818426, 9.998408], [2.818038, 2.818426, 17.997134], [1.409537, 1.409269, 3.999787], [1.409537, 1.409269, 11.998513], [1.409537, 1.409269, 19.997239], [4.228037, 1.409231, 3.99894], [4.228037, 1.409231, 11.997666], [4.228037, 1.409231, 19.996392], [1.408963, 4.227769, 3.999787], [1.408963, 4.227769, 11.998513], [1.408963, 4.227769, 19.997239], [4.227463, 4.227731, 3.99894], [4.227463, 4.227731, 11.997666], [4.227463, 4.227731, 19.996392], [-0.000462, 5.637074, 5.999045], [-0.000462, 5.637074, 13.997771], [2.818962, 2.818574, 5.999045], [2.818962, 2.818574, 13.997771], [2.818962, 2.818574, 21.996497], [-0.0, -0.0, -0.0], [-0.0, 5.637, 7.998726], [-0.0, 5.637, 15.997452], [2.8185, 2.8185, 7.998726], [2.8185, 2.8185, 15.997452], [-0.0, 5.637, 3.999363], [-0.0, 5.637, 11.998089], [-0.0, 5.637, 19.996815], [2.8185, 2.8185, 3.999363], [2.8185, 2.8185, 11.998089], [2.8185, 2.8185, 19.996815], [2.818466, 5.636977, 1.999682], [2.818466, 5.636977, 9.998408], [2.818466, 5.636977, 17.997134], [3.4e-05, 2.818477, 1.999682], [3.4e-05, 2.818477, 9.998408], [3.4e-05, 2.818477, 17.997134], [2.818534, 5.637023, 5.999045], [2.818534, 5.637023, 13.997771], [-3.4e-05, 2.818523, 5.999045], [-3.4e-05, 2.818523, 13.997771], [-3.4e-05, 2.818523, 21.996497], [1.069433, 1.756515, 23.561081], [1.033624, 1.802367, 31.596406], [0.997815, 1.848219, 39.631731], [3.868542, 1.076465, 24.126454], [3.832733, 1.122317, 32.161779], [3.796924, 1.168169, 40.197104], [3.877494, 1.065002, 0.121126], [1.750553, 4.583461, 23.884202], [1.714744, 4.629313, 31.919527], [1.678935, 4.675165, 39.954852], [4.549662, 3.903411, 24.449576], [4.513853, 3.949263, 32.484901], [4.478044, 3.995115, 40.520226], [4.558614, 3.891948, 0.444248], [0.312635, 0.332956, 26.026215], [0.276826, 0.378808, 34.06154], [0.241017, 0.42466, 42.096865], [2.405839, 2.758295, 26.124135], [2.37003, 2.804147, 34.15946], [2.334221, 2.849999, 42.194785], [1.295854, 1.656453, 28.374346], [1.260045, 1.702305, 36.409671], [1.224236, 1.748157, 44.444996], [4.018744, 1.3887, 27.885623], [3.982935, 1.434552, 35.920948], [3.947126, 1.480404, 43.956273], [1.564542, 4.317079, 28.160358], [1.528733, 4.362931, 36.195683], [1.492924, 4.408783, 44.231008], [4.287432, 4.049325, 27.671635], [4.251623, 4.095177, 35.70696], [4.215814, 4.141029, 43.742285], [5.30646, 5.32697, 21.984441], [5.270651, 5.372822, 30.019766], [5.234842, 5.418674, 38.055091], [5.199033, 5.464526, 46.090416], [3.177447, 2.947483, 29.921846], [3.141638, 2.993335, 37.957171], [3.105829, 3.039187, 45.992496], [-0.008952, 5.648463, 24.005328], [-0.044761, 5.694315, 32.040653], [-0.08057, 5.740167, 40.075978], [2.809548, 2.829963, 24.005328], [2.773739, 2.875815, 32.040653], [2.73793, 2.921667, 40.075978], [2.8185, 2.8185, -0.0], [-0.026857, 5.671389, 28.022991], [-0.062666, 5.717241, 36.058316], [-0.098475, 5.763093, 44.093641], [2.791643, 2.852889, 28.022991], [2.755834, 2.898741, 36.058316], [2.720025, 2.944593, 44.093641], [2.826452, 5.533145, 26.070398], [2.790643, 5.578997, 34.105723], [2.754834, 5.624849, 42.141048], [0.006591, 2.717885, 26.154549], [-0.029218, 2.763737, 34.189874], [-0.065027, 2.809589, 42.225199], [2.792643, 0.126781, 21.940258], [2.756834, 0.172633, 29.975583], [2.721025, 0.218485, 38.010908], [2.685216, 0.264337, 46.046233], [-0.060305, 2.987893, 29.891432], [5.540886, 3.033745, 37.926757], [5.505077, 3.079597, 45.962082]]}, "structure_after_relaxing_A": {"symbols": ["O", "O", "O", "O", "O", "O", "O", "O", "O", "O", "O", "O", "O", "O", "O", "O", "O", "O", "O", "O", "O", "O", "O", "O", "O", "O", "O", "O", "O", "O", "O", "O", "O", "Ti", "Ti", "Ti", "Ti", "Ti", "Ti", "Ti", "Ti", "Ti", "Ti", "Ti", "Ba", "Ba", "Ba", "Ba", "Ba", "Ba", "Ba", "Ba", "Ba", "Ba", "Ba", "O", "O", "O", "O", "O", "O", "O", "O", "O", "O", "O", "O", "O", "O", "O", "O", "O", "O", "O", "O", "O", "O", "O", "O", "O", "O", "O", "O", "O", "O", "O", "O", "O", "O", "O", "O", "O", "O", "O", "Zr", "Zr", "Zr", "Zr", "Zr", "Zr", "Zr", "Zr", "Zr", "Zr", "Ge", "Ge", "Ge", "Sr", "Sr", "Sr", "Ca", "Ca", "Ca", "Sr", "Sr", "Sr", "Sr", "Ca", "Ca", "Ca"], "cell": [[5.637, 0.0, 0.0], [0.0, 5.637, 0.0], [-0.116379, 0.149019, 48.111303]], "positions": [[1.107992, 1.648382, 47.775741], [1.409537, 1.409269, 7.998303], [1.416191, 1.463826, 15.985802], [4.228037, 1.409231, 7.99915], [4.207777, 1.463557, 15.993952], [1.361901, 4.532058, 47.925096], [1.408963, 4.227769, 7.998303], [1.387232, 4.284373, 15.985879], [4.227463, 4.227731, 7.99915], [4.240689, 4.283398, 15.99372], [0.064645, 5.649385, 1.985735], [0.000462, 5.636926, 9.998408], [0.003091, 5.648471, 17.980144], [2.76213, 2.764416, 2.020313], [2.818038, 2.818426, 9.998408], [2.794973, 2.829609, 17.971022], [1.403768, 1.344724, 4.022372], [1.409537, 1.409269, 11.998513], [1.395018, 1.358104, 20.020363], [4.257303, 1.353455, 3.98394], [4.228037, 1.409231, 11.997666], [4.230778, 1.388292, 19.95379], [1.421438, 4.164619, 4.003308], [1.408963, 4.227769, 11.998513], [1.417183, 4.204883, 20.0053], [4.204427, 4.171546, 3.966241], [4.227463, 4.227731, 11.997666], [4.175947, 4.22448, 19.952925], [-0.004608, 5.617088, 6.005868], [-0.000462, 5.637074, 13.997771], [2.826168, 2.8041, 6.004393], [2.818962, 2.818574, 13.997771], [2.874496, 2.800415, 21.931457], [-0.033942, 0.000926, -0.087267], [0.0, 5.637, 7.998726], [-0.002441, 5.554005, 15.980833], [2.8185, 2.8185, 7.998726], [2.813592, 2.734372, 15.997891], [0.014014, 5.730469, 3.979611], [0.0, 5.637, 11.998089], [-0.018065, 5.743983, 19.959444], [2.812567, 2.904288, 4.001297], [2.8185, 2.8185, 11.998089], [2.81907, 2.936404, 19.994666], [2.829201, 5.633508, 2.007535], [2.818466, 5.636977, 9.998408], [2.807647, 5.650425, 17.971682], [-0.00038, 2.82471, 2.001453], [3.4e-05, 2.818477, 9.998408], [-0.005545, 2.831149, 17.973914], [2.823444, 5.648223, 6.010829], [2.818534, 5.637023, 13.997771], [-0.001393, 2.831185, 6.009433], [-3.4e-05, 2.818523, 13.997771], [-0.006866, 2.859822, 21.914996], [1.048682, 1.770289, 24.01117], [1.033624, 1.802367, 31.596406], [0.998891, 1.84751, 39.620979], [3.875632, 1.073116, 24.046668], [3.832733, 1.122317, 32.161779], [3.790166, 1.170871, 40.188193], [4.148112, 1.237304, -0.054028], [1.768756, 4.586525, 23.865901], [1.714744, 4.629313, 31.919527], [1.670009, 4.675271, 39.952221], [4.547845, 3.90571, 24.436169], [4.513853, 3.949263, 32.484901], [4.469671, 4.003841, 40.532379], [4.390643, 4.139654, 0.045327], [0.264503, 0.223324, 26.058092], [0.276826, 0.378808, 34.06154], [0.231783, 0.451731, 42.099004], [2.462947, 2.782975, 26.187893], [2.37003, 2.804147, 34.15946], [2.323755, 2.856834, 42.184657], [1.304527, 1.653794, 28.368632], [1.260045, 1.702305, 36.409671], [1.17837, 1.79204, 44.447759], [4.028351, 1.370865, 27.91264], [3.982935, 1.434552, 35.920948], [3.89645, 1.465287, 43.951381], [1.595567, 4.321666, 28.203049], [1.528733, 4.362931, 36.195683], [1.486049, 4.440691, 44.198263], [4.315307, 4.025553, 27.712326], [4.251623, 4.095177, 35.70696], [4.207708, 4.149522, 43.768977], [5.522029, 5.608691, 21.911412], [5.26119, 5.354847, 30.038941], [5.234842, 5.418674, 38.055091], [5.285055, 5.577706, 46.115377], [3.189078, 2.930416, 29.942112], [3.141638, 2.993335, 37.957171], [3.041356, 3.055084, 45.931375], [0.008217, 5.629688, 24.025448], [-0.044761, 5.694315, 32.040653], [-0.084726, 5.748426, 40.077666], [2.797281, 2.813505, 24.109987], [2.773739, 2.875815, 32.040653], [2.735559, 2.92506, 40.065056], [2.82007, 2.831692, -0.129691], [-0.015708, 5.654157, 28.053523], [-0.062666, 5.717241, 36.058316], [-0.112387, 5.780606, 44.094734], [2.82289, 2.857055, 28.06574], [2.755834, 2.898741, 36.058316], [2.687247, 2.942552, 44.060429], [2.837414, 5.54674, 26.092489], [2.790643, 5.578997, 34.105723], [2.747733, 5.623551, 42.13246], [0.060952, 2.682015, 26.159721], [-0.029218, 2.763737, 34.189874], [-0.074052, 2.828549, 42.251216], [2.813268, 0.082253, 21.841521], [2.765085, 0.178289, 29.990783], [2.721025, 0.218485, 38.010908], [2.67852, 0.210996, 46.049834], [-0.052184, 2.983624, 29.897089], [5.540886, 3.033745, 37.926757], [5.486271, 3.093247, 46.068732]]}}, "run_times": ["r²SCAN relaxation of a strained layer in the DFT code, 4 runs (20 atoms): 31 to 92 s each on 16 vCPUs (Intel Xeon).", "r²SCAN bands and permittivity of a strained layer in the DFT code, 2 runs (20 atoms): 57 to 130 s each on 16 vCPUs (AMD EPYC, Intel Xeon).", "r²SCAN, HSE06, dielectric-dependent hybrid and spin–orbit levels of a strained layer in the DFT code, 2 runs (20 atoms): 110 to 191 s each on 16 vCPUs (AMD EPYC, Intel Xeon).", "r²SCAN relaxation of the superlattice (120 atoms): 224 s on 16 vCPUs (AMD EPYC)."]}